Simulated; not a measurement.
{"formula": "Na2TlRhO4", "space_group": "P2/m", "property": "Bader charges", "method": {"name": "r²SCAN, with Bader's analysis of the density", "program": "our DFT code", "known_error": "In our tests on over 100 crystals, our DFT code's and VASP's mean charges of an element differed by 0.01 e in the median, and by about 0.3 e at most, in perchlorates, where our DFT code's match a calculation with all the electrons."}, "notes": ["A Bader charge is not an oxidation state: in a salt it's usually smaller, and in an alloy it also counts how the atoms share the space.", "Our own script averages the atoms' charges, and gives any maximum of the density on a bond between two like atoms of a non-metal or metalloid to those atoms.", "The values leave out spin–orbit coupling."], "caution": "The crystal's structure or ground state is in some doubt; see the notes after the results.", "values": {"mean_charges_e": {"Na": 0.87, "Tl": 1.43, "Rh": 1.32, "O": -1.12}, "mean_basin_volumes_Å3": {"Na": 7.9, "Tl": 15.9, "Rh": 12.6, "O": 13.1}}, "structure": {"cell": {"a": 5.619, "b": 3.229, "c": 5.681, "beta": 109.8}, "sites": [["Na", "1a", 0, 0, 0], ["Na", "1f", 0, 0.5, 0.5], ["Tl", "1e", 0.5, 0.5, 0], ["Rh", "1g", 0.5, 0, 0.5], ["O", "2m", 0.2818, 0, 0.7305], ["O", "2n", 0.2963, 0.5, 0.2902]], "relaxed_in": "r²SCAN", "starting_structure": "a calculated one from the Alexandria database"}, "ground_state": {"method": "r²SCAN", "program": "our DFT code", "energy_above_hull_meV_per_atom": 27, "magnetic_order": "none"}, "notes_on_the_results": {"notes": ["The remaining notes are on the crystal's structure and ground state.", "In our tests on compounds of Rh, Ir, Pd, Pt or Au with oxygen or a halogen, so narrow a gap in r²SCAN was typically 45 to 65% narrower than HSE06's, which may itself be too wide."]}, "run_times": {"this_property": ["Our DFT code, r²SCAN single point with Bader charges (8 atoms, 384 k-points): 7 s on 4 vCPUs (AMD EPYC)."]}}